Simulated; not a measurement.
{"formula": "Zr4VZn3", "space_group": "P4/mmm", "property": "orbital make-up of the electronic states", "method": {"name": "r²SCAN, with Löwdin's projections of the states", "program": "our DFT code", "known_error": "In our tests on 61 crystals, our DFT code and VASP agreed within 0.05 eV on a centre and 1 point on a share nine times in ten, but another choice of orbitals often changes a share by 10 to 60% of itself, and typically moves a centre by 0.1 eV, or by 0.3 for an early metal's d and 0.7 for a metal's p."}, "notes": ["Our DFT code projects the states on free atoms' orbitals, made orthogonal by Löwdin's method, and our own script averages over energy, so counts and shares are approximate.", "A shell's centre is the mean energy of the middle 80% of its filled states, over all its element's atoms, and its marks are the means around their 10% and 90% points. Its count includes its share of the bonds, so a formally empty shell has one too.", "In our tests against measurement (in arXiv:1505.05245 and arXiv:2007.11150), r²SCAN put the d states of Zn and Cd 1.6 to 3.2 eV too high.", "Energies are from the Fermi level, and states are counted down to −17 eV. A shell may have gaps between its marks, so its centre is a mean and needn't be a level. Weight in a distant band can pull a mark far out, and the centre too.", "Densities of states are of both spins, and are converged to about 5%, except beside narrow peaks and in dips. Those at the Fermi level are averaged over about 0.1 eV, so beside a steep edge they take in its tail.", "The rest of the states lies in shells that aren't named, such as most elements' outer s, or in no orbital, as between the atoms. Most metals' empty p shells aren't projected on, so their neighbours' counts and shares take in part of that weight.", "The remaining notes are on the crystal's structure and ground state.", "r²SCAN can give a metal moments that are too large, or that the real one lacks, and can choose the wrong order."], "structure": {"cell": {"a": 3.346, "c": 13.336}, "sites": [["Zr", "2g", 0, 0, 0.1277], ["Zr", "2g", 0, 0, 0.3762], ["V", "1c", 0.5, 0.5, 0], ["Zn", "1d", 0.5, 0.5, 0.5], ["Zn", "2h", 0.5, 0.5, 0.2517]], "relaxed_in": "r²SCAN", "starting_structure": "a calculated one from the Alexandria database"}, "values": {"filled_shells": {"Zr 4d": {"electrons_per_atom": 3.4, "centre_eV": -1.75, "lower_mark_eV": -4.5, "upper_mark_eV": -0.4}, "V 3d": {"electrons_per_atom": 3.8, "centre_eV": -1.82, "lower_mark_eV": -2.6, "upper_mark_eV": -0.9}, "Zn 3d": {"electrons_per_atom": 9.9, "centre_eV": -7.28, "lower_mark_eV": -7.4, "upper_mark_eV": -7.1}}, "states_at_the_fermi_level_per_eV_per_atom": 0.3, "mean_states_per_eV_per_atom_in_ranges_from_the_fermi_level": {"−1.5 to 0 eV": 0.79, "−0.3 to 0 eV": 0.43, "0 to 0.3 eV": 0.5, "0 to 1.5 eV": 0.83}, "shares_at_the_fermi_level_percent": {"Zr 4d": 61, "V 3d": 16, "Zn 3d": 1, "the rest": 23}, "states_at_the_fermi_level_per_eV_per_atom_of_its_element": {"Zr 4d": 0.36, "V 3d": 0.38, "Zn 3d": 0.005}}, "ground_state": {"method": "r²SCAN", "program": "our DFT code", "energy_above_hull_meV_per_atom": 0, "magnetic_order": "antiferromagnetic"}, "notes_on_the_results": {"notes": ["Within 1.5 eV of the Fermi level the density of states, per eV and atom and averaged over about 0.1 eV, is highest (1.33) at +1.35 eV. Within 1.5 eV of the Fermi level it is lowest (0.27) at −0.05 eV."]}, "run_times": {"this_property": ["Our DFT code, r²SCAN single point with density of states (16 atoms, 192 k-points, 980-point k-mesh for the density of states, spin-polarised): 37 s on 16 vCPUs (AMD EPYC)."]}}